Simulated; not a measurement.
{"formula": "CoNi7Si8", "space_group": "P-1", "property": "electric field gradients and quadrupole couplings", "method": {"name": "r²SCAN", "program": "our DFT code", "known_error": "In our tests on 74 crystals, 83 quadrupole couplings of various elements lay typically 10% from the measured ones, and within 25% four times in five, though small ones can be far off."}, "notes": ["The gradients are for atoms at rest. Vzz is the tensor's principal value of largest size. A coupling is the size of eQVzz/h, for the isotope's tabulated quadrupole moment Q (Stone, IAEA, INDC(NDS)-0833, 2021). A site's number counts its element's sites in the structure's order.", "The remaining notes are on the crystal's structure and ground state.", "r²SCAN puts the magnetic metals Cr, Fe and Co too low in energy beside many of their compounds, so one that has been made can seem unstable, most of all where that element is among its competing phases."], "caution": "Some of these results are doubtful; see the notes after them.", "structure": {"cell": {"a": 7.584, "b": 7.594, "c": 8.358, "alpha": 114.41, "beta": 114.36, "gamma": 95.2}, "sites": [["Co", "2i", 0.0947, 0.2865, 0.374], ["Ni", "2i", 0.0367, 0.3459, 0.8735], ["Ni", "2i", 0.1533, 0.9639, 0.1242], ["Ni", "2i", 0.2126, 0.9029, 0.6225], ["Ni", "2i", 0.2856, 0.5969, 0.3752], ["Ni", "2i", 0.3476, 0.5366, 0.8774], ["Ni", "2i", 0.4047, 0.2145, 0.6269], ["Ni", "2i", 0.4658, 0.1552, 0.1263], ["Si", "2i", 0.0152, 0.4361, 0.6228], ["Si", "2i", 0.0686, 0.9912, 0.3747], ["Si", "2i", 0.1823, 0.265, 0.1284], ["Si", "2i", 0.2335, 0.8173, 0.873], ["Si", "2i", 0.262, 0.6828, 0.1252], ["Si", "2i", 0.3176, 0.2359, 0.8755], ["Si", "2i", 0.4259, 0.51, 0.6218], ["Si", "2i", 0.4865, 0.0684, 0.3751]], "relaxed_in": "r²SCAN", "starting_structure": "an ordered model of a disordered alloy, made by putting other elements into a structure from the Materials Project or the Crystallography Open Database and relaxing it with the learned potential PET-OMat"}, "values": {"sites": {"Co": {"Vzz_1e21_V_per_m2": 0.86, "asymmetry": 0.85, "Vzz_axis": "at 32° to its shortest bond (to Si)", "isotope": "59Co", "quadrupole_coupling_size_MHz": 8.74, "highest_NQR_line_MHz": 1.73}, "Ni1": {"Vzz_1e21_V_per_m2": -1.36, "asymmetry": 0.75, "isotope": "61Ni", "quadrupole_coupling_size_MHz": 5.32, "highest_NQR_line_MHz": 2.9}, "Ni2": {"Vzz_1e21_V_per_m2": 1.22, "asymmetry": 0.56, "isotope": "61Ni", "quadrupole_coupling_size_MHz": 4.77, "highest_NQR_line_MHz": 2.5}, "Ni3": {"Vzz_1e21_V_per_m2": -1.64, "asymmetry": 0.44, "isotope": "61Ni", "quadrupole_coupling_size_MHz": 6.42, "highest_NQR_line_MHz": 3.31}, "Ni4": {"Vzz_1e21_V_per_m2": -1.38, "asymmetry": 0.38, "isotope": "61Ni", "quadrupole_coupling_size_MHz": 5.41, "highest_NQR_line_MHz": 2.77}, "Ni5": {"Vzz_1e21_V_per_m2": 0.89, "asymmetry": 0.82, "isotope": "61Ni", "quadrupole_coupling_size_MHz": 3.47, "highest_NQR_line_MHz": 1.92}, "Ni6": {"Vzz_1e21_V_per_m2": 1.24, "asymmetry": 0.8, "isotope": "61Ni", "quadrupole_coupling_size_MHz": 4.86, "highest_NQR_line_MHz": 2.67}, "Ni7": {"Vzz_1e21_V_per_m2": -1.42, "asymmetry": 0.53, "isotope": "61Ni", "quadrupole_coupling_size_MHz": 5.56, "highest_NQR_line_MHz": 2.91}, "Si1": {"Vzz_1e21_V_per_m2": -2.24, "asymmetry": 0.23}, "Si2": {"Vzz_1e21_V_per_m2": -2.91, "asymmetry": 0.52}, "Si3": {"Vzz_1e21_V_per_m2": 2.05, "asymmetry": 0.88}, "Si4": {"Vzz_1e21_V_per_m2": -2.73, "asymmetry": 0.96}, "Si5": {"Vzz_1e21_V_per_m2": -2.12, "asymmetry": 0.67}, "Si6": {"Vzz_1e21_V_per_m2": -2.01, "asymmetry": 0.7}, "Si7": {"Vzz_1e21_V_per_m2": 2.2, "asymmetry": 0.82}, "Si8": {"Vzz_1e21_V_per_m2": -2.15, "asymmetry": 0.65}}}, "ground_state": {"method": "r²SCAN", "program": "our DFT code", "energy_above_hull_meV_per_atom": 2, "magnetic_order": "none"}, "notes_on_the_results": {"notes": ["By Löwdin's projections, Co's d orbitals hold 8.08 electrons, and dxy + dx²−y² − (dxz + dyz)/2 − dz² is +0.05, with z along the axis of Vzz. These counts move charge from anions to cations, so they compare only between sites with like neighbours, and to about 0.03 electron. A positive imbalance makes Vzz more positive, but uneven p orbitals, which aren't counted, often outweigh it.", "The gradient at Ni1, Ni2, Ni3, Ni4, Ni5, Ni6 and Ni7 is less sure than the known error says. In our repeats of gradients over 0.3 × 10²¹ V/m² that passed our other checks, our DFT code's and VASP's sizes differed by over a quarter at 17 of 48 sites of Ni and 12 of 44 of Ir, against 4% of all others.", "At Ni1, Ni2, Ni3, Ni4, Ni5, Ni6, Ni7, Si1, Si2, Si3, Si4, Si5, Si6, Si7 and Si8, a coarser mesh of k-points may change the gradient by up to a quarter, or by 0.04 × 10²¹ V/m² where it is small.", "Where the asymmetry is near 1, Vzz's sign and axis say little."]}, "run_times": {"this_property": ["Our DFT code, r²SCAN single point with electric field gradients, 2 runs (32 atoms): 52 s (160 k-points) and 83 s (294 k-points) on 16 vCPUs (AMD EPYC).", "Our DFT code, r²SCAN single point (32 atoms, 294 k-points): 1.7 min on 16 vCPUs (AMD EPYC).", "Together these used 63 vCPU-minutes."]}}